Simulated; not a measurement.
{"formula": "Ta7Co6", "space_group": "R-3m", "property": "a calculation that gave no result", "of": {"calculation": "a slab", "settings": {"faces": 3, "most_electrons": 2100, "hybrid_electrons": 1200, "states": true, "thickness": 12, "hybrid": false}, "face": "(1 0 -1 1)", "cut": "2 of 2"}, "method": {"name": "a slab, for the crystal as relaxed in r²SCAN", "program": "dft"}, "notes": ["The remaining notes are on the crystal's structure and ground state.", "r²SCAN puts the magnetic metals Cr, Fe and Co too low in energy beside many of their compounds, so one that has been made can seem unstable, most of all where that element is among its competing phases."], "caution": "The crystal's structure or ground state is in some doubt; see the notes after the results.", "structure": {"cell": {"a": 4.94, "c": 26.118}, "sites": [["Ta", "3a", 0, 0, 0], ["Ta", "6c", 0, 0, 0.1658], ["Ta", "6c", 0, 0, 0.346], ["Ta", "6c", 0, 0, 0.4501], ["Co", "18h", 0.1627, 0.8373, 0.7449]], "relaxed_in": "r²SCAN", "starting_structure": "a calculated one from the Materials Project"}, "ground_state": {"method": "r²SCAN", "program": "dft", "energy_above_hull_meV_per_atom": 51, "magnetic_order": "ferrimagnetic", "kind_of_order_is_decided_in_this_method": false}, "notes_on_the_results": {"notes": ["The slab of (1 0 -1 1) gave no values. A run needed more time or memory than it was given.", "The remaining notes are on the crystal's structure and ground state.", "The magnetic order is undecided, since the lowest states are too close to rank with confidence. DFT often gives a metal weak moments that the real one lacks, so this one's may not be real.", "In its magnetic order, a distortion strains the crystal by up to 0.6%, which is averaged out in the structure that is given."]}, "run_times": {"this_calculation": ["The learned potential PET-OMat, first guess at the structure, which DFT may not use (13 atoms): 10 s on 4 vCPUs (AMD EPYC).", "The learned potential PET-OMat, screening and relaxations of candidate slabs, 3 runs (at most 96 atoms): from 88 s (1 face) to 4.0 min (13 faces) on 16 vCPUs (AMD EPYC), summing to 7.6 min.", "r²SCAN relaxation in a fixed cell, with its SCF unconverged, 7 runs (spin-polarised, cell with vacuum): from 15 min (39 atoms, 32 k-points) to 7.7 h (78 atoms, 16 k-points) on 16 vCPUs (AMD EPYC), summing to 21 h.", "r²SCAN relaxation in a fixed cell (26 atoms, 64 k-points, spin-polarised, cell with vacuum, 5 steps): 52 min on 32 vCPUs (AMD EPYC).", "r²SCAN single point, 2 runs (spin-polarised): 1.9 min (13 atoms, 968 k-points) and 2.7 min (26 atoms, 121 k-points, cell with vacuum) on 16 vCPUs (AMD EPYC).", "r²SCAN relaxation in a fixed cell, unfinished, 2 runs (39 atoms, 32 k-points, spin-polarised, cell with vacuum): 5.0 h each on 32 vCPUs (AMD EPYC).", "r²SCAN relaxation in a fixed cell, out of memory, 2 runs (78 atoms, 16 k-points, spin-polarised, cell with vacuum): 3 to 5 s each on 32 vCPUs (AMD EPYC).", "Together these used 692 vCPU-hours."]}}